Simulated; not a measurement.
{"what": "One Xe atom of 14.3 eV hits bare Pt(111), at 45° from the normal, as an ion from a plasma would", "aimed_at": "point 6 of an evenly scattered sequence, travelling at 107° from the x axis", "series": "Other records change one of the energy, the projectile, the angle, the aim and the surface.", "method": "Born–Oppenheimer dynamics on r²SCAN forces from plane-wave PAW DFT in VASP, at a cutoff of 400 eV, with the PAW files Pt and Xe_GW, the Γ point, Gaussian smearing of 0.2 eV and no dipole correction. Our script moved the atoms by velocity Verlet, with a varying time step. The slab was relaxed in r²SCAN, to forces of 0.02 eV/Å, and starts at rest, with no thermal or zero-point motion. The Xe arrives as a neutral atom with 14.3 eV far from the surface, and stands for an ion that has been neutralised on its way in. The atoms at the slab's back are on weak springs, with friction and a mass of at least 16 daltons, so that they take up the shock as a deep solid would. Atoms over 5.5 Å to the side of the first contact have a weaker friction, which takes up what would have spread sideways, unless the projectile has touched them or they're off their sites. Spin-polarised states are tried as atoms come loose, but only for H and for those with two or more unpaired electrons when free, and not always for fast ones, which can be taken out from 1 Å beyond a bond's length. If a trial's state is lower, and the atom or group that gains the moment is loose, that gets the difference back as motion, having been pulled back by too high a state. Otherwise the difference is lost. Whatever comes clear of the slab is taken out of the cell, and its energy is corrected for the rest of its way by calculating it and the slab apart. The run ends 60 fs after the last atom had 1 eV or was on its way out, or at a limit of time or steps. It goes on for up to 510 fs after the hardest collision while a halogen, or a projectile heavier than He, is driven in and most of the energy is potential, since it may then rebound. If a bond has changed, an atom other than H is over 2 Å from its place, or the slab has gained or lost an atom, it's then relaxed with its back held, which is a sudden quench.", "surface": "The slab was cut from the bulk crystal, with 5 atomic layers. The lowest 2 are held at the bulk's places. For this impact it was repeated sideways, to 2.33 times the area. The cell is Pt₁₄₀, over 187 Å², and 9.0 Å thick. Here only 28 atoms count as its back, and the rest are free.", "known_errors": "This is one trajectory, and no yield or mean. The first collision changes smoothly with the aim and the energy, but what leaves and what damage stays can change wholly with a shift of a few tenths of an Å, as a real surface's vibrations would bring. The surface is undamaged, where one under a plasma is soon disordered. The electrons stay in their ground state, so an ion's neutralisation energy and any heating of the electrons are left out. The usual cells' sizes and frictions were tested with the learned potential NEP89 and a ZBL repulsion, on 780 impacts of Ar at 25 to 75 eV on 13 surfaces, against cells of about 800 to 1,500 atoms, which for the amorphous ones were wider but no deeper. The projectile's fate was the same in 97%, and the energy that it kept differed by a mean 0.4% of the impact's. Where either cell lost an atom off its top, both lost as many in about 70%. The counts of broken bonds differed by 28% of their mean. In r²SCAN this method passed our check against measured scattering and trapping of noble gases on Pt and W, which doesn't test damage or sputtering. For Xe of 4 to 14 eV on Pt(111), the 89 of 96 trajectories that left at the measured angles lost a mean 47% of their energy, against 53% measured at 800 K (Rettner, Barker and Bethune, Phys. Rev. Lett. 67, 2183 (1991), read off a later replot). Their mean error was 11% of the loss, and 34% of its larger changes, of which 94% had the right sign. That met the mark that we had set beforehand. Of He atoms of 8, 15 and 25 eV on W(100), in a narrower cell of 64 atoms with the c(2×2) reconstruction, 0 of 32, 4 of 32, 9 of 32 weren't reflected, which a thin slab and a short run overstate, against 1%, 6%, 20% measured (van Gorkum and Kornelsen, Radiat. Eff. 52, 25 (1980)). That met the mark that we had set beforehand.", "depths": "Depths count down from the host's top, which is the highest atom of its own elements in the slab at rest, outside any loose molecule, and are negative above that. Bonds are judged by distance.", "first_atoms_near_the_line_of_flight_in_r²SCAN": [{"atom": "Pt", "depth_Å": 0.0, "off_the_line_by_Å": 1.61, "bonded_to": "9 Pt", "its_shortest_bond_Å": 2.77, "Bader_charge_e": -0.05}, {"atom": "Pt", "depth_Å": 0.0, "off_the_line_by_Å": 0.84, "bonded_to": "9 Pt", "its_shortest_bond_Å": 2.77, "Bader_charge_e": -0.05}, {"atom": "Pt", "depth_Å": 0.0, "off_the_line_by_Å": 1.92, "bonded_to": "9 Pt", "its_shortest_bond_Å": 2.77, "Bader_charge_e": -0.05}, {"atom": "Pt", "depth_Å": 2.33, "off_the_line_by_Å": 0.52, "bonded_to": "12 Pt", "its_shortest_bond_Å": 2.77, "Bader_charge_e": 0.04}], "outcome_in_r²SCAN": "The Xe is reflected, and keeps 9.55 eV (66.8% of its energy). Nothing else leaves within 341 fs. No bond is left broken or new.", "the_trajectory_in_r²SCAN": {"fs": 341, "steps": 97, "the_projectile's_greatest_depth_Å": -1.82, "its_closest_approaches_Å": {"Pt": 2.07}, "what_came_clear": [{"what": "Xe", "through": "the top", "clear_after_fs": 283, "kinetic_energy_far_away_eV": 9.55, "degrees_from_the_normal": 61, "turned_by_degrees": 74, "cost_of_the_rest_of_its_way_when_taken_out_eV": 0.07}], "greatest_kinetic_energy_of_one_of_the_slab's_atoms_eV": {"Pt": {"in_the_trajectory": 2.46, "from_a_head-on_collision_of_two_free_atoms": 13.75}}, "where_the_energy_is_at_the_end_eV": {"the_motion_of_all_that_left": 9.55, "the_motion_of_all_that_stayed": 2.21, "potential_energy": 1.74, "taken_up_by_friction": 0.74, "lost_by_the_total's_error": 0.06}, "some_steps": {"columns": ["fs", "the projectile's depth, Å", "its kinetic energy, eV", "its nearest atom, Å", "the slab's kinetic energy, eV", "the potential energy, eV"], "rows": [[1.3, -4.33, 14.36, "Pt 4.45", 0.0, -0.06], [16.5, -3.84, 14.39, "Pt 4.07", 0.0, -0.1], [30.6, -3.37, 14.41, "Pt 3.55", 0.0, -0.11], [44.8, -2.91, 14.34, "Pt 2.98", 0.0, -0.04], [59.0, -2.46, 13.81, "Pt 2.47", 0.01, 0.47], [74.0, -2.04, 10.61, "Pt 2.10", 0.32, 3.37], [77.3, -1.98, 9.81, "Pt 2.07", 0.63, 3.88], [91.3, -1.84, 9.2, "Pt 2.26", 2.39, 2.68], [144.9, -2.24, 9.33, "Pt 2.64", 2.31, 2.62], [196.9, -3.19, 9.73, "Pt 3.38", 1.72, 2.75], [231.3, -3.85, 9.7, "Pt 4.08", 1.75, 2.69], [283.0, -4.81, 9.63, "Pt 4.80", 2.07, 2.23], [323.4, null, null, null, 2.21, 1.87]]}}, "the_hardest_collision": {"about": "The step with the greatest force on the projectile, before anything had left. Its potential energy counts from the slab at rest and the projectile far away, and is a single point in each method on r²SCAN's structures. ", "fs": 77.3, "depth_Å": -1.98, "nearest_atom": "Pt", "distance_Å": 2.07, "r²SCAN_force_eV_per_Å": 17.1, "the_projectile's_kinetic_energy_eV": 9.81, "potential_energy_eV": {"r²SCAN": 3.88, "r²SCAN+rVV10": 3.56, "PBEsol": 3.39, "RPBE": 4.68}, "the_methods'_spread": "1.29 eV, which is 9% of the impact's energy"}, "starting_structure": {"about": "36 atoms at and beneath the first contact, relaxed in r²SCAN. All places are in Cartesian Å, with x and y from the aim, and z from the host's top. The line of flight crosses x = y = 0 at z = 2.00.", "cell": [[14.422, 2.776, 0.0], [-9.615, 11.102, 0.0], [0.0, 0.0, 23.0]], "atoms": ["Pt 0.06 -0.27 0.00", "Pt 0.06 -3.05 0.00", "Pt 2.47 -1.66 0.00", "Pt -2.34 1.11 0.00", "Pt 2.47 -4.44 0.00", "Pt 2.47 3.89 0.00", "Pt -4.74 -3.05 0.00", "Pt -2.34 3.89 0.00", "Pt -2.34 -1.66 0.00", "Pt 2.47 1.11 0.00", "Pt 0.06 2.50 0.00", "Pt -2.34 -4.44 0.00", "Pt 4.87 -0.27 0.00", "Pt 0.06 -5.83 0.00", "Pt 4.87 -3.05 0.00", "Pt -4.74 -0.28 0.00", "Pt -0.74 -1.66 -2.33", "Pt 1.67 -0.27 -2.33", "Pt 1.67 -3.05 -2.33", "Pt -0.74 1.12 -2.33", "Pt -0.74 -4.44 -2.33", "Pt -3.14 -0.27 -2.33", "Pt 4.07 -1.66 -2.33", "Pt 1.67 2.50 -2.33", "Pt -3.14 -3.05 -2.33", "Pt 4.07 1.12 -2.33", "Pt 1.67 -5.82 -2.33", "Pt -3.14 2.50 -2.33", "Pt 4.07 -4.43 -2.33", "Pt -0.74 3.89 -2.33", "Pt 0.87 -1.66 -4.62", "Pt -1.54 -0.27 -4.62", "Pt 0.87 1.12 -4.62", "Pt -1.54 -3.04 -4.63", "Pt 3.27 -0.27 -4.62", "Pt 0.87 -4.43 -4.62"]}, "run_times": ["r²SCAN relaxation in VASP (140 atoms): 4,048 s on 32 vCPUs (AMD EPYC).", "single points of a free atom or molecule in VASP, in several spin states (r²SCAN) (1 atoms): 139 s on 16 vCPUs (AMD EPYC).", "a leg of a r²SCAN trajectory in VASP, 2 runs (141 atoms): 6,191 to 12,189 s each on 32 vCPUs (AMD EPYC, Intel Xeon).", "single points in VASP (r²SCAN, r²SCAN+rVV10, PBEsol, RPBE), 2 runs (140 to 141 atoms): 1,139 to 1,297 s each on 32 vCPUs (Intel Xeon).", "single points of a free atom or molecule in VASP, in several spin states (r²SCAN, r²SCAN+rVV10, PBEsol, RPBE) (1 atoms): 111 s on 16 vCPUs (AMD EPYC).", "r²SCAN single point in VASP, with Bader's charges by critic2 (140 atoms): 1,088 s on 32 vCPUs (Intel Xeon)."]}